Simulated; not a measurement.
{"formula": "FrScPo2", "space_group": "P6_3/mmc", "property": "Bader charges", "method": {"name": "r²SCAN+rVV10, with Bader's analysis of the density", "program": "our DFT code", "known_error": "In our tests on over 100 crystals, our DFT code's and VASP's mean charges of an element differed by 0.01 e in the median, and by about 0.3 e at most, in perchlorates, where our DFT code's match a calculation with all the electrons."}, "notes": ["A Bader charge is not an oxidation state: in a salt it's usually smaller, and in an alloy it also counts how the atoms share the space.", "Our own script averages the atoms' charges, and gives any maximum of the density on a bond between two like atoms of a non-metal or metalloid to those atoms.", "The values leave out spin–orbit coupling.", "The remaining notes are on the crystal's structure and ground state.", "Nearly all the compounds of Fr and Po from which the hull is built are copies of like elements' compounds, so a missing competing phase is likelier than usual.", "The ground state's two gaps alone don't show whether spin–orbit coupling has inverted the bands.", "Without spin–orbit coupling, the gap in r²SCAN+rVV10 of a compound of Pb, Bi or Po can be far wider than the real one, as it is in PbTe and Bi₂Te₃.", "With spin–orbit coupling a gap in r²SCAN+rVV10 is usually too narrow, unless the bands are inverted, so it needn't be nearer the real one than the gap without."], "structure": {"cell": {"a": 4.432, "c": 18.246}, "sites": [["Fr", "2c", "1/3", "2/3", 0.25], ["Sc", "2a", 0, 0, 0], ["Po", "4f", "1/3", "2/3", 0.5905]], "relaxed_in": "r²SCAN+rVV10", "starting_structure": "a guess, made by putting other elements into another crystal's structure, with its cell estimated from like compounds, by learned potentials and a fit to DFT's volumes"}, "values": {"mean_charges_e": {"Fr": 0.72, "Sc": 1.65, "Po": -1.19}, "mean_basin_volumes_Å3": {"Fr": 43.5, "Sc": 12.9, "Po": 49.4}}, "ground_state": {"method": "r²SCAN+rVV10", "program": "our DFT code", "energy_above_hull_meV_per_atom": 0, "magnetic_order": "none"}, "run_times": {"this_property": ["Our DFT code, r²SCAN+rVV10 single point with Bader charges (8 atoms, 162 k-points): 50 s on 4 vCPUs (Intel Xeon)."]}}